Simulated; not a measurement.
{"material": "amorphous Si₈₂Y₁₈ oxide", "nominal_atomic_percent": {"O": 65.64, "Si": 28.18, "Y": 6.19}, "how_its_cells_were_made": "The learned potential PET-MAD-S 1.6 cooled 6 melts of about 99 atoms (starting temperature 4100 to 4400 K) at 90 to 96 K/ps, with its pressure corrected to DFT's, to 45% of their starting temperature, and then to 300 K in a few ps. VASP, in r²SCAN+rVV10 without spin, then relaxed each glass's atoms and volume at 0 K. Springs kept the hot anions from pairing. So fast a quench leaves more disorder than a real glass has, and the composition may really crystallise or unmix.", "cell": "Number 4 of 6. One cell's values scatter about the glass's.", "atoms_in_the_cell": {"O": 65, "Si": 28, "Y": 6}, "structure": {"method": "A learned potential's quench, last relaxed in r²SCAN+rVV10 by our DFT code.", "cubic_cell_side_angstrom": 11.302, "positions_angstrom": {"O": [[5.42, 5.08, 6.85], [8.89, 8.89, 0.84], [6.88, 4.45, 2.64], [6.44, 9.61, 0.19], [1.98, 6.13, 3.61], [9.18, 4.14, 9.6], [4.01, 6.81, 5.37], [10.04, 1.38, 8.48], [3.19, 11.14, 9.13], [2.58, 10.05, 3.51], [1.02, 0.87, 8.12], [7.24, 7.32, 10.71], [7.99, 1.36, 7.01], [6.61, 3.48, 5.07], [9.82, 6.98, 2.22], [3.99, 7.9, 3.02], [1.34, 2.93, 6.92], [7.2, 8.62, 6.44], [0.64, 9.64, 9.89], [2.58, 5.54, 10.51], [6.7, 1.22, 9.39], [7.78, 2.71, 0.06], [0.93, 3.85, 4.5], [0.86, 3.51, 11.0], [7.81, 10.8, 5.14], [6.1, 11.02, 7.23], [7.22, 7.74, 2.56], [3.25, 6.02, 7.9], [7.19, 10.73, 2.58], [2.59, 1.82, 0.84], [3.08, 0.44, 6.43], [9.05, 4.92, 0.75], [5.43, 5.98, 0.98], [6.04, 0.81, 0.62], [0.55, 5.26, 9.04], [5.71, 2.46, 7.3], [5.42, 9.75, 4.98], [8.51, 0.25, 11.06], [11.18, 4.89, 2.46], [7.45, 5.92, 4.82], [4.6, 5.44, 3.35], [3.65, 1.82, 3.31], [0.12, 7.73, 8.04], [7.74, 4.19, 7.39], [2.71, 9.16, 0.94], [6.83, 4.88, 10.41], [8.55, 9.2, 9.61], [4.87, 6.68, 9.84], [9.55, 10.38, 7.43], [4.71, 10.33, 2.11], [0.23, 2.26, 2.03], [10.39, 3.52, 7.38], [1.75, 9.72, 7.48], [2.38, 3.97, 2.25], [2.49, 7.92, 9.36], [9.67, 5.97, 7.72], [0.49, 0.84, 11.09], [4.72, 3.47, 1.48], [0.09, 6.03, 0.18], [9.14, 9.22, 3.49], [10.56, 1.31, 6.11], [3.06, 4.48, 5.81], [9.43, 0.57, 3.4], [0.77, 5.61, 6.47], [9.02, 3.84, 4.06]], "Si": [[0.93, 2.16, 0.63], [0.03, 6.11, 7.8], [10.32, 5.72, 1.38], [1.49, 4.21, 6.0], [6.57, 1.17, 7.79], [8.73, 8.18, 2.3], [8.21, 4.17, 10.89], [5.42, 4.79, 2.08], [1.03, 5.06, 10.58], [9.19, 4.35, 8.01], [6.12, 10.68, 1.39], [1.3, 4.71, 3.15], [2.35, 11.26, 7.75], [3.31, 6.54, 9.45], [8.43, 10.7, 3.62], [1.29, 8.78, 8.69], [7.57, 4.47, 4.14], [3.39, 2.69, 2.03], [7.28, 1.24, 10.92], [6.06, 6.24, 10.83], [9.42, 0.64, 7.11], [6.61, 10.09, 5.99], [7.76, 8.84, 10.98], [6.38, 3.78, 6.62], [3.96, 5.61, 6.53], [3.52, 6.56, 3.79], [3.39, 9.32, 2.35], [0.04, 2.07, 7.47]], "Y": [[10.22, 11.04, 9.95], [10.42, 2.32, 3.86], [8.93, 8.35, 7.7], [6.26, 7.59, 4.42], [2.34, 10.87, 11.0], [3.85, 0.07, 4.53]]}}, "density": {"method": "The volume that VASP's r²SCAN+rVV10 gave after the learned potential's quench.", "known_error": "It was 4% from the measured density (root mean square) in 45 oxide glasses and dense films.", "g_per_cm3": 2.71}, "thermal_conductivity": {"method": "Calculated by the harmonic theory of Allen and Feldman, in r²SCAN+rVV10 without spin, by our plane-wave PAW DFT code. That relaxed the cell's atoms again at its volume, to 0.003 eV/Å, and found its force constants by perturbation theory, at 500 eV and Γ. They were interpolated to 4×4×4 wavevectors, with the long-ranged forces of the Born charges. A mode's diffusivity sums its couplings to the others by the heat flux, and we gave that sum's delta function a Gaussian's standard deviation of 1.5 meV, which is four spacings of the lower half of the modes. The modes have Bose–Einstein statistics, and the structure is frozen at every temperature. Anharmonicity, the long free paths of sound waves, any electrons' heat and a film's interfaces are left out.", "known_error": "It usually reads low, and it failed its check on films. For about 55 bulk oxide glasses at room temperature, it gave a median 0.8 of the measured value, and 0.65 to 1.1 for eight in ten. About a quarter of those were measured as diffusivities, which we multiplied by our own heat capacities. For 19 oxide and nitride films the median was 0.8 too, but that range was 0.5 to 1.6, and it predicted the changes between one laboratory's films no better than assuming none. In–Zn and In–Ga–Zn oxides read 0.45 to 0.75, and no oxide of Hf or Zr could be checked. Other temperatures are nearly unchecked, and the cold values can be much lower still, as Si₃N₄'s was at 100 K.", "at_300_k_w_per_m_k": 0.777, "along_x_y_and_z_at_300_k_w_per_m_k": [0.723, 0.826, 0.782], "by_temperature_w_per_m_k": {"100 K": 0.407, "150 K": 0.549, "200 K": 0.649, "250 K": 0.721, "300 K": 0.777, "400 K": 0.855, "500 K": 0.904, "600 K": 0.937}}, "dielectric_response": {"method": "Perturbation theory in r²SCAN+rVV10 by our DFT code, on a shifted 2×2×2 mesh, with the ions' part from the harmonic modes at Γ. One soft mode can dominate that part in a cell.", "known_error": "These weren't themselves checked against measurements. In 356 oxide cells both constants were a median 2% above those of a method in VASP, whose static constant erred by about 25% against measured oxides. That one was 1.6 to 1.8 times too high for five of nine films with much La or Zr, and only 0.4 to 0.6 of the four highest measured constants, those of Nb₂O₅, SrTa₂O₆, LaLuO₃ and a bismuth borate.", "electronic_dielectric_constant": 2.41, "static_dielectric_constant": 5.67, "mean_born_charges_e": {"O": -1.73, "Si": 3.27, "Y": 3.47}}, "run_times": ["r²SCAN+rVV10 relaxation, perturbation theory with a field and Allen–Feldman sums in our DFT code (99 atoms): 453 s on 16 vCPUs (AMD EPYC)."]}